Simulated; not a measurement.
{"material": "amorphous SiO₂/largely crystalline HfO₂ with an oxide layer of 75% Ta and 25% V", "family": "dipole layers between amorphous silica and largely crystalline hafnia", "design": {"dopant": "Ta", "codopant": "V", "share": 25}, "added_cations_1e14_per_cm2": {"Ta": 5.44, "V": 1.81}, "method": "Learned potentials made this structure. NEP89 quenched the two films, and PET-MAD relaxed them, and then, with every mass set to 25 u, melted the middle of the stack at 5000 K, held it at 3200 K for 4.5 ps, cooled it to 1400 K in 9 ps and then to 100 K, and relaxed it. r²SCAN at 500 eV (PAW, Γ point, dipole correction) then relaxed it for up to 12 steps, towards 0.12 eV/Å. Atoms tagged 0 stayed where the potentials put them, and those tagged 2 moved as one body. The undoped stacks' and crystalline oxides' values were calculated beforehand in the DFT code, with the same PAW files. A threshold shift is the vacuum step of a blank, which is the same stack with a layer of HfO₂, less this stack's.", "check_against_measurements": "This method missed its check: for six elements, differences between mean shifts were 0.32 V off, where 0.25 was allowed and predicting no change gives 0.44. That supports a large change's direction, and not its size. The other quantities are unchecked. No measured shift was compared for V.", "limits": "There is no silicon channel, gate metal or fixed charge, and the layer was put at the interface by hand. The potentials have no explicit long-range electrostatics. PET-MAD's energies favour large dipoles more than r²SCAN's do, so it probably exaggerates differences between layers. The slab's free faces can set its gap. The melt's height is fixed by an assumed volume for each oxide, which the added thickness mostly repeats.", "note": "This is one small glass. Its step scatters from glass to glass by 0.6 to 1.2 V, depending on the layer, so only the mean of many is a prediction. A state's shares are as the DFT code divides it among the atoms, and another division would give other shares.", "zero_of_the_shifts": "The blank only adds HfO₂ to HfO₂, which should shift nothing, yet its vacuum step lies 0.26 ± 0.05 V from that of the stack with no layer, for an unknown cause. So the zero of these shifts is unsure by about that much, and those from the blank were mostly more negative than the measured ones. This layer's mean shift is negative from the blank and positive from the stack with no layer, so the calculation doesn't show which way it moves a threshold.", "threshold_shift_of_all_cells_V": {"mean": -0.199, "standard_error": 0.051, "cells": 126, "mean_from_the_stack_with_no_layer": 0.058}, "r2SCAN": {"vacuum_step_hafnia_less_silica_eV": -1.708, "slab_gap_eV": 3.12, "highest_filled_state_shares": {"O": 0.95, "Si": 0.0, "Hf": 0.05, "Ta": 0.0, "V": 0.0}, "lowest_empty_state_shares": {"O": 0.28, "Si": 0.01, "Hf": 0.01, "Ta": 0.02, "V": 0.68}, "threshold_shift_V": 0.09, "largest_force_left_eV_per_angstrom": 0.067, "dopants": {"Ta": {"effective_coordination_number": 4.89, "oxygen_bond_angstrom": 1.916, "share_of_its_oxygens_on_Si": 0.35, "share_of_its_oxygens_on_Hf": 0.38}, "V": {"effective_coordination_number": 3.54, "oxygen_bond_angstrom": 1.697, "share_of_its_oxygens_on_Si": 0.25, "share_of_its_oxygens_on_Hf": 0.38}}, "Si_O_Si_bridges": 43, "oxygens_on_one_Si": 10, "O_O_bonds": 0}, "structure_from_the_learned_potentials": {"cell_angstrom": [10.5, 10.5, 30.0], "elements": "O O O O Si O Si O O O O O Si O O Si Si Si O Si Si O O O Si O Si O O Si O O O Si O O O O O Si Si O O Si O O O O O Si Si O O O O O O Si Si O Si O O O Si Si O O Si O O Si O O Hf Hf O O O O O O O O O Hf Hf O Hf O Hf Hf Hf Hf O O Hf O Hf O O O O O O O O Hf Hf O Hf Hf Hf O O O Hf O O O O O O Hf O Hf O O O O O O Hf Hf O O O Hf O O O O Hf Hf O O Ta O O O O Ta O V O O Ta Ta Ta O O O O O O Ta V O O O O O", "tags": "1011000011011110101110010000111011011111000100010111010000001110010100101121121211222112121112222122121112122222112222212112111112122121111222121111111111111111111111111111", "positions_angstrom": [[2.87, 8.466, 10.19], [8.443, 6.073, 7.902], [5.513, 4.215, 11.401], [6.198, 1.233, 12.684], [9.724, 2.888, 8.384], [2.887, 0.908, 8.088], [4.263, 3.494, 7.056], [10.034, 6.24, 5.892], [0.498, 9.428, 10.232], [1.881, 10.373, 12.076], [4.219, 4.968, 6.389], [9.856, 6.475, 10.402], [3.468, 1.81, 9.346], [4.521, 6.505, 10.685], [0.617, 5.106, 12.352], [7.697, 0.242, 5.913], [2.213, 1.485, 11.972], [8.454, 5.959, 6.269], [8.611, 1.081, 11.931], [1.628, 4.136, 13.175], [4.977, 8.83, 13.329], [3.634, 6.554, 8.251], [2.22, 6.694, 6.086], [1.334, 2.569, 12.797], [1.938, 1.7, 7.002], [7.77, 4.581, 5.679], [6.352, 8.117, 6.173], [4.83, 7.526, 6.028], [7.616, 5.091, 10.043], [4.896, 0.802, 11.809], [7.936, 4.026, 12.384], [3.028, 2.708, 6.3], [8.894, 8.663, 8.906], [8.986, 5.572, 9.342], [8.655, 2.882, 7.196], [9.339, 1.726, 9.476], [6.562, 8.852, 13.657], [4.753, 9.699, 11.98], [2.249, 1.978, 10.421], [8.087, 1.227, 10.37], [7.491, 9.409, 8.556], [9.236, 10.458, 5.47], [0.541, 7.594, 7.987], [1.699, 9.008, 11.214], [6.641, 9.567, 5.441], [3.904, 3.24, 8.648], [10.012, 4.357, 9.018], [7.29, 10.343, 9.937], [6.643, 8.289, 7.756], [3.249, 6.909, 9.781], [7.054, 3.95, 11.033], [4.31, 7.386, 13.162], [7.672, 0.173, 7.547], [1.143, 7.704, 12.025], [0.144, 10.117, 7.754], [0.609, 8.67, 5.586], [5.844, 3.1, 6.885], [0.024, 8.908, 8.835], [0.727, 7.261, 6.387], [7.322, 1.73, 5.361], [0.737, 6.299, 11.262], [3.141, 4.637, 12.782], [1.966, 6.003, 10.232], [1.306, 0.767, 5.829], [0.179, 10.134, 6.124], [7.701, 1.266, 13.262], [0.671, 2.4, 7.802], [4.195, 9.613, 14.554], [3.73, 6.478, 6.653], [7.495, 7.1, 5.627], [4.68, 1.122, 10.211], [7.357, 3.101, 6.267], [9.776, 3.433, 19.246], [7.978, 6.058, 17.512], [7.315, 6.999, 24.211], [0.887, 3.531, 20.568], [7.174, 2.031, 20.196], [8.463, 1.75, 24.639], [8.952, 5.416, 14.872], [8.789, 3.501, 22.826], [8.255, 0.206, 14.416], [10.242, 8.766, 20.907], [3.212, 5.246, 24.636], [0.815, 3.497, 22.633], [0.776, 8.749, 24.591], [1.078, 10.484, 20.498], [8.9, 1.54, 19.303], [8.464, 8.748, 24.639], [5.696, 3.501, 20.392], [6.064, 3.502, 22.626], [3.675, 8.885, 19.287], [3.348, 1.682, 18.554], [1.161, 6.943, 20.476], [7.315, 3.5, 24.212], [3.218, 8.753, 24.635], [6.022, 8.751, 24.58], [4.654, 8.752, 23.106], [2.377, 10.335, 18.918], [9.906, 8.75, 23.117], [3.218, 1.75, 24.635], [1.989, 5.125, 20.391], [3.534, 3.5, 22.818], [2.31, 8.711, 20.822], [5.181, 8.689, 20.785], [2.089, 1.955, 20.236], [3.539, 7.0, 22.826], [2.547, 7.222, 18.816], [4.654, 1.752, 23.105], [7.318, 10.498, 24.212], [0.774, 1.751, 24.594], [9.906, 1.751, 23.118], [2.068, 3.498, 24.216], [6.083, 0.227, 20.502], [8.701, 8.564, 17.05], [8.787, 7.003, 22.821], [6.018, 5.251, 24.583], [2.068, 7.0, 24.216], [6.065, 6.998, 22.624], [0.817, 7.003, 22.632], [4.872, 5.269, 21.028], [3.538, 0.002, 22.819], [10.338, 7.035, 18.819], [10.238, 0.002, 18.968], [2.073, 10.499, 24.217], [3.891, 0.975, 16.605], [6.163, 6.738, 20.436], [10.133, 1.613, 21.021], [6.652, 7.391, 15.742], [7.784, 10.156, 19.646], [0.77, 5.254, 24.584], [3.768, 8.693, 17.14], [8.46, 5.252, 24.635], [4.652, 5.249, 23.108], [9.63, 6.799, 16.291], [6.022, 1.753, 24.579], [4.792, 1.73, 21.056], [10.043, 5.386, 20.977], [8.996, 5.377, 19.16], [7.166, 4.871, 19.901], [8.791, 10.5, 22.826], [0.816, 10.499, 22.636], [6.066, 10.499, 22.626], [9.114, 8.745, 19.09], [9.902, 5.253, 23.111], [1.133, 7.192, 16.097], [9.156, 7.959, 14.641], [7.548, 4.444, 14.264], [2.388, 5.002, 17.293], [7.848, 2.488, 14.356], [10.26, 0.188, 16.059], [6.242, 10.007, 16.302], [2.722, 6.788, 16.966], [8.426, 1.591, 17.321], [9.212, 1.342, 15.808], [1.581, 4.347, 14.766], [5.431, 6.807, 18.553], [4.656, 5.634, 12.372], [6.086, 6.066, 16.845], [1.024, 3.828, 16.525], [6.15, 5.541, 13.553], [6.512, 4.438, 15.934], [10.219, 2.722, 15.58], [4.627, 3.175, 18.788], [3.71, 1.591, 12.579], [7.997, 7.302, 19.979], [7.721, 8.926, 15.206], [4.557, 10.001, 16.211], [7.086, 2.502, 10.312], [4.874, 0.095, 18.942], [1.75, 2.472, 17.553], [4.31, 6.253, 16.077], [10.222, 4.969, 17.244]]}, "structure_after_r2SCAN": {"cell_angstrom": [10.5, 10.5, 30.0], "elements": "O O O O Si O Si O O O O O Si O O Si Si Si O Si Si O O O Si O Si O O Si O O O Si O O O O O Si Si O O Si O O O O O Si Si O O O O O O Si Si O Si O O O Si Si O O Si O O Si O O Hf Hf O O O O O O O O O Hf Hf O Hf O Hf Hf Hf Hf O O Hf O Hf O O O O O O O O Hf Hf O Hf Hf Hf O O O Hf O O O O O O Hf O Hf O O O O O O Hf Hf O O O Hf O O O O Hf Hf O O Ta O O O O Ta O V O O Ta Ta Ta O O O O O O Ta V O O O O O", "tags": "1011000011011110101110010000111011011111000100010111010000001110010100101121121211222112121112222122121112122222112222212112111112122121111222121111111111111111111111111111", "positions_angstrom": [[2.829, 8.402, 10.196], [8.443, 6.073, 7.902], [5.414, 4.098, 11.3], [6.166, 1.049, 12.635], [9.724, 2.888, 8.384], [2.887, 0.908, 8.088], [4.263, 3.494, 7.056], [10.034, 6.24, 5.892], [0.479, 9.398, 10.244], [1.857, 10.309, 12.075], [4.219, 4.968, 6.389], [9.806, 6.45, 10.409], [3.468, 1.8, 9.341], [4.491, 6.417, 10.667], [0.548, 5.026, 12.317], [7.697, 0.242, 5.913], [2.189, 1.415, 11.952], [8.454, 5.959, 6.269], [8.592, 0.984, 11.894], [1.517, 4.024, 13.157], [4.823, 8.675, 13.288], [3.634, 6.554, 8.251], [2.22, 6.694, 6.086], [1.258, 2.464, 12.749], [1.938, 1.7, 7.002], [7.77, 4.581, 5.679], [6.352, 8.117, 6.173], [4.83, 7.526, 6.028], [7.587, 5.019, 10.022], [4.84, 0.68, 11.779], [7.818, 3.84, 12.328], [3.028, 2.708, 6.3], [8.895, 8.67, 8.9], [8.954, 5.544, 9.342], [8.655, 2.882, 7.196], [9.334, 1.723, 9.475], [6.399, 8.644, 13.634], [4.648, 9.582, 11.956], [2.251, 1.947, 10.415], [8.074, 1.184, 10.338], [7.491, 9.409, 8.556], [9.236, 10.458, 5.47], [0.541, 7.594, 7.987], [1.664, 8.943, 11.224], [6.641, 9.567, 5.441], [3.904, 3.24, 8.648], [10.012, 4.357, 9.018], [7.259, 10.303, 9.932], [6.643, 8.289, 7.756], [3.22, 6.855, 9.781], [6.964, 3.859, 10.956], [4.159, 7.233, 13.111], [7.672, 0.173, 7.547], [1.096, 7.64, 12.025], [0.144, 10.117, 7.754], [0.609, 8.67, 5.586], [5.844, 3.1, 6.885], [0.024, 8.908, 8.835], [0.727, 7.261, 6.387], [7.322, 1.73, 5.361], [0.692, 6.241, 11.253], [3.044, 4.5, 12.804], [1.929, 5.95, 10.227], [1.306, 0.767, 5.829], [0.179, 10.134, 6.124], [7.663, 1.052, 13.214], [0.671, 2.4, 7.802], [4.022, 9.423, 14.524], [3.73, 6.478, 6.653], [7.495, 7.1, 5.627], [4.652, 1.046, 10.191], [7.357, 3.101, 6.267], [9.439, 2.979, 19.165], [7.744, 5.676, 17.393], [7.018, 6.518, 24.092], [0.591, 3.057, 20.428], [6.888, 1.556, 20.09], [8.166, 1.269, 24.52], [8.82, 5.076, 14.835], [8.492, 3.02, 22.707], [8.155, -0.083, 14.329], [9.945, 8.281, 20.816], [2.915, 4.765, 24.517], [0.518, 3.016, 22.514], [0.479, 8.268, 24.472], [0.795, 10.026, 20.404], [8.617, 1.073, 19.188], [8.167, 8.267, 24.52], [5.44, 3.042, 20.286], [5.766, 3.021, 22.507], [3.384, 8.442, 19.186], [3.096, 1.268, 18.601], [0.878, 6.477, 20.352], [7.018, 3.019, 24.093], [2.921, 8.272, 24.516], [5.725, 8.27, 24.461], [4.357, 8.271, 22.987], [2.104, 9.909, 18.841], [9.609, 8.269, 22.998], [2.92, 1.269, 24.516], [1.692, 4.657, 20.266], [3.237, 3.019, 22.699], [2.014, 8.241, 20.72], [4.882, 8.217, 20.68], [1.81, 1.458, 20.28], [3.242, 6.519, 22.707], [2.267, 6.799, 18.691], [4.357, 1.271, 22.986], [7.021, 10.017, 24.093], [0.476, 1.27, 24.475], [9.609, 1.27, 22.999], [1.771, 3.017, 24.097], [5.803, -0.239, 20.391], [8.46, 8.191, 17.003], [8.49, 6.522, 22.702], [5.721, 4.77, 24.464], [1.771, 6.519, 24.098], [5.768, 6.517, 22.505], [0.52, 6.522, 22.513], [4.588, 4.798, 20.915], [3.241, -0.479, 22.7], [10.052, 6.597, 18.686], [9.958, -0.469, 18.884], [1.775, 10.018, 24.098], [3.607, 0.644, 16.619], [5.859, 6.274, 20.323], [9.824, 1.146, 20.904], [6.409, 7.143, 15.701], [7.485, 9.707, 19.506], [0.473, 4.773, 24.465], [3.546, 8.315, 17.034], [8.163, 4.771, 24.516], [4.354, 4.768, 22.989], [9.439, 6.455, 16.256], [5.725, 1.272, 24.46], [4.48, 1.256, 20.908], [9.758, 4.928, 20.851], [8.698, 4.922, 19.052], [6.861, 4.421, 19.748], [8.494, 10.019, 22.707], [0.519, 10.018, 22.518], [5.768, 10.018, 22.507], [8.819, 8.286, 19.041], [9.605, 4.772, 22.992], [0.928, 6.818, 16.001], [8.926, 7.615, 14.605], [7.398, 4.169, 14.197], [2.259, 4.626, 17.201], [7.823, 2.25, 14.317], [10.072, -0.354, 16.008], [6.038, 9.745, 16.258], [2.531, 6.417, 16.83], [8.315, 1.228, 17.179], [9.177, 0.923, 15.723], [1.351, 4.154, 14.746], [5.141, 6.403, 18.433], [4.558, 5.487, 12.333], [5.846, 5.748, 16.715], [0.867, 3.475, 16.499], [6.051, 5.369, 13.486], [6.278, 4.123, 15.8], [10.326, 2.176, 15.469], [4.382, 2.76, 18.687], [3.688, 1.506, 12.564], [7.704, 6.827, 19.905], [7.545, 8.644, 15.182], [4.348, 9.705, 16.208], [7.033, 2.418, 10.236], [4.614, -0.377, 18.826], [1.482, 2.204, 17.738], [4.098, 5.918, 15.885], [10.005, 4.533, 17.176]]}, "run_times": ["melt and quench of 2 cells with the learned potential PET-MAD, 64 runs (172 atoms): 2,149 to 5,078 s each on 4 vCPUs (AMD EPYC, Intel Xeon).", "r²SCAN relaxation, 128 runs (172 atoms): 144 to 738 s each on 16 vCPUs (AMD EPYC, Intel Xeon).", "HSE06 single point, 4 runs (172 atoms): 580 to 1,245 s each on 16 vCPUs (AMD EPYC, Intel Xeon)."]}